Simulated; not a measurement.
{"series": "Defects on a site of N in rock-salt TiN", "what_changes": "the guest", "about": "These values are gathered from the members' own records, and the series may have further members that aren't given here. A pair of members is compared in the methods that have both. The methods disagree on it if two put it in opposite orders, each by more than any stated margin, and it's otherwise too close to tell if one is within that margin. Signs are counted likewise. A percentage is null where the mean size is within the margin. Agreement between methods doesn't show that they're right.", "quantities": [{"quantity": "the relaxation volume, in Å³", "methods_and_checks": ["Plane-wave PAW DFT, from supercells' stresses, with each method on its own lattice. On about 4×4×4 k-points the main method (PBEsol, or RPBE in Fe, Co and Ni) missed 63 measured volumes of solutes and vacancies in elemental metals by just over 25% of their mean size on average, with every clear sign right, which narrowly fails a mark that was set beforehand. It was worst in iron and for both vacancies that were checked, whose contractions came out about twice the measured ones. No compound was checked. The series' departures from straight lines depend on the k-mesh, and are unsure."], "members": [{"member": "B on a site of N", "PBEsol": 3.0, "r²SCAN": 3.2, "RPBE": 3.2}, {"member": "C on a site of N", "PBEsol": 1.2, "r²SCAN": 1.3, "RPBE": 1.2}, {"member": "Cl on a site of N", "PBEsol": 11.2, "r²SCAN": 11.9, "RPBE": 12.9}, {"member": "F on a site of N", "PBEsol": 4.3, "r²SCAN": 4.4, "RPBE": 5.5}, {"member": "H on a site of N", "PBEsol": -0.4, "r²SCAN": -0.4, "RPBE": -0.3}, {"member": "O on a site of N", "PBEsol": 0.8, "r²SCAN": 0.9, "RPBE": 1.3}, {"member": "S on a site of N", "PBEsol": 10.6, "r²SCAN": 11.2, "RPBE": 11.7}, {"member": "Si on a site of N", "PBEsol": 11.9, "r²SCAN": 12.4, "RPBE": 13.0}, {"member": "a vacancy of N", "PBEsol": -0.3, "r²SCAN": -0.5, "RPBE": -0.3}], "agreement": {"margin": 0.7, "all methods": {"on_each_member's_sign": {"agree": 7, "disagree": 0, "too_close_to_tell": 2}, "on_each_pair's_order": {"agree": 32, "disagree": 0, "too_close_to_tell": 4}}, "r²SCAN against PBEsol": {"on_each_member's_sign": {"agree": 7, "disagree": 0, "too_close_to_tell": 2}, "on_each_pair's_order": {"agree": 32, "disagree": 0, "too_close_to_tell": 4}, "mean_difference": 0.233, "mean_absolute_difference_as_percent_of_the_mean_size": 5.7, "mean_absolute_difference_in_changes_between_members_as_percent_of_their_mean_size": 5.9}, "RPBE against PBEsol": {"on_each_member's_sign": {"agree": 7, "disagree": 0, "too_close_to_tell": 2}, "on_each_pair's_order": {"agree": 32, "disagree": 0, "too_close_to_tell": 4}, "mean_difference": 0.656, "mean_absolute_difference_as_percent_of_the_mean_size": 13.5, "mean_absolute_difference_in_changes_between_members_as_percent_of_their_mean_size": 12.5}}}]}